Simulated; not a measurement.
{"formula": "Rb8I4Br3", "space_group": "C2/m", "property": "relaxed structure and formation energy", "method": {"name": "r²SCAN+rVV10", "program": "dft"}, "notes": ["A learned potential took the relaxation's first steps, and DFT finished it. No distortion of lower symmetry was looked for, except any that an order of spins or orbitals brings, so the crystal may be unstable against one.", "The values with spin–orbit coupling rest on a further run, with no atom moved and the spins started along c. All the others leave it out.", "A label such as Rb1 counts that element's sites, in the structure's order.", "The formation energy is relative to bcc Rb, solid I₂ and solid Br₂.", "Our list of phases has no other structure of this formula, so none was compared.", "Its gap is called direct or indirect in the zone of the magnetic cell, which is twice as large as the crystal's primitive cell and folds its bands.", "r²SCAN+rVV10 can choose the wrong magnetic order, or give one to a crystal that really has none."], "structure": {"cell": {"a": 14.227, "b": 14.221, "c": 10.05, "beta": 134.97}, "sites": [["Rb", "4g", 0, 0.2552, 0], ["Rb", "4h", 0, 0.256, 0.5], ["Rb", "4i", 0.2606, 0, 0.5098], ["Rb", "4i", 0.2615, 0, 0.0127], ["I", "2a", 0, 0, 0], ["I", "2c", 0, 0, 0.5], ["I", "4e", 0.25, 0.25, 0], ["Br", "2d", 0, 0.5, 0.5], ["Br", "4f", 0.25, 0.25, 0.5]], "relaxed_in": "r²SCAN+rVV10", "before_relaxation": {"source": "a calculated one from the Alexandria database", "space_group": "C2/m", "cell": {"a": 14.565, "b": 14.576, "c": 10.286, "beta": 134.91}, "sites": [["Rb", "4g", 0, 0.2524, 0], ["Rb", "4h", 0, 0.2554, 0.5], ["Rb", "4i", 0.2577, 0, 0.5048], ["Rb", "4i", 0.2591, 0, 0.0119], ["I", "2a", 0, 0, 0], ["I", "2c", 0, 0, 0.5], ["I", "4e", 0.25, 0.25, 0], ["Br", "2d", 0, 0.5, 0.5], ["Br", "4f", 0.25, 0.25, 0.5]]}}, "values": {"formation_energy_eV_per_atom": -1.672, "energy_above_hull_meV_per_atom": 34, "cohesive_energy_eV_per_atom": 2.8, "band_gap_eV": 0.55, "gap_is_direct": false, "least_direct_gap_eV": 0.75, "density_g_per_cm3": 3.3, "volume_Å3_per_atom": 47.95, "magnetic_order": "antiferromagnetic", "kind_of_order_is_decided_in_this_method": true, "net_moment_μB_per_formula_unit": 0.0, "formation_energy_with_spin_orbit_eV_per_atom": -1.664, "band_gap_with_spin_orbit_eV": 0.55, "dimensions_of_bonding": 3, "is_polar": false, "nearest_neighbours_Å": {"Rb–Br": 3.47, "Rb–I": 3.56}, "neighbours": {"Rb1": "2 Br at 3.56 Å and 3 I (2 at 3.56 and 1 at 3.63 Å) [RbBr₂I₃ square pyramid]", "Rb2": "3 Br (1 at 3.47 and 2 at 3.56 Å) and 3 I (2 at 3.56 and 1 at 3.64 Å) [RbBr₃I₃ octahedron]", "Rb3": "3 Br (1 at 3.48 and 2 at 3.56 Å) and 2 I at 3.63 and 3.64 Å [RbBr₃I₂ square pyramid]", "Rb4": "1 Br at 3.47 Å and 4 I (2 at 3.56, 1 at 3.63 and 1 at 3.65 Å) [RbBrI₄ square pyramid]", "I1 and I2": "6 Rb at 3.63 to 3.65 Å", "I3": "6 Rb at 3.56 Å", "Br1": "6 Rb (4 at 3.47 and 2 at 3.48 Å)", "Br2": "6 Rb at 3.56 Å"}, "lowest_mixture_of_other_formulas": [{"formula": "RbI", "space_group": "Fm-3m", "share_of_atoms": 0.533, "formation_energy_eV_per_atom": -1.71, "structure_is_from": "the Materials Project"}, {"formula": "RbBr", "space_group": "Pm-3m", "share_of_atoms": 0.4, "formation_energy_eV_per_atom": -1.985, "structure_is_from": "the Materials Project"}, {"formula": "Rb", "share_of_atoms": 0.067}], "energy_above_that_mixture_meV_per_atom": 34}, "notes_on_the_results": {"notes": ["The hull is built from a list of measured and predicted phases of these elements, in the same method. Most of those were relaxed by a learned potential and then loosely by DFT, which in a few left the potential's cell as it was. Unlike the crystal, the competing phases and elements weren't searched for opposed orders of spins that no one atom holds, which could lower some of them.", "The RbBr in the mixture lies 3 meV per atom below its usual form, which is in space group Fm-3m (COD 9009737).", "Each spin is spread over several atoms or lies between them. The spin density's absolute value adds up to 0.95 μB per formula unit, and the moments within atomic spheres, without their signs, to 0.11. The state that counts as parallel spins has a net moment of 1.00 μB per formula unit."], "on_the_method": {"known_error": "On compounds with a large volume per atom in our tests, it missed measured formation enthalpies by 0.06 eV per atom and volumes by 1.7% on average. Its competing phases and elements may have used any of our builds. Put on one zero, their energies agreed within 0.13 meV per atom in nine of ten, but about one magnetic run in fifty ended in another state."}}, "run_times": {"relaxation_and_ground_state": ["The learned potential PET-MAD, first guess at the structure, which DFT may not use (15 atoms): 16 s on 4 vCPUs (AMD EPYC).", "r²SCAN+rVV10 single point, 12 runs (spin-polarised): from 8 s (15 atoms, 16 k-points, light settings) to 26 s (30 atoms, 8 k-points, light settings) on 16 vCPUs, summing to 3.2 min.", "r²SCAN+rVV10 single point (15 atoms, 16 k-points, light settings): 12 s on 4 vCPUs (Intel Xeon).", "r²SCAN+rVV10 relaxation, 6 runs (15 atoms): from 14 s (3×3×3 k-mesh, 5 steps) to 41 s (60 k-points, spin-polarised, 5 steps) on 16 vCPUs (Intel Xeon), summing to 2.8 min.", "r²SCAN+rVV10 single point, 18 runs (spin-polarised): from 14 s (15 atoms, 2×2×2 k-mesh, light settings) to 3.7 min (30 atoms, 36 k-points) on 4 vCPUs, summing to 26 min.", "r²SCAN+rVV10 single point, 4 runs (30 atoms, spin-polarised): from 63 s to 80 s (both of those: 32 k-points) on 16 vCPUs (Intel Xeon), summing to 4.7 min.", "r²SCAN+rVV10 relaxation (30 atoms, 30 k-points, spin-polarised, 2 steps): 1.7 min on 16 vCPUs (Intel Xeon).", "r²SCAN+rVV10 single point with band energies, 2 runs (30 atoms, 30 k-points, spin-polarised): 3.1 min (bands at 10 k-points) and 3.1 min (bands at 45 k-points) on 16 vCPUs (Intel Xeon).", "r²SCAN+rVV10 single point with band energies (30 atoms, 8 k-points, bands at 9 k-points, spin-polarised): 3.5 min on 4 vCPUs (Intel Xeon).", "r²SCAN+rVV10+SOC single point with band energies (30 atoms, 8 k-points, bands at 9 k-points): 21 min on 16 vCPUs (Intel Xeon).", "Together these used 13 vCPU-hours."]}}